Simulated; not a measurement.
{"formula": "NiO", "space_group": "Fm-3m", "property": "the elastic constants, and the bulk, shear and Young's moduli", "method": {"name": "small strains, starting from the crystal as relaxed in r²SCAN", "program": "our DFT code", "run_in": "r²SCAN", "as_run": ["Our DFT code strained the relaxed crystal, in r²SCAN."], "in_general": "The cell is strained slightly along each independent direction, its atoms are relaxed, and the elastic constants are read from the stresses, in the ground state's own method and magnetic order. The moduli are Hill's means for a dense polycrystal at 0 K. They say how a perfect crystal gives at first, and nothing of when it yields or breaks. Our DFT code, VASP or ABINIT gives the forces and stresses, and our own scripts fit the constants to them. Outside our DFT code they also relax the atoms, and they correct VASP's stress for its cutoff."}, "notes": ["Our DFT code strained the relaxed crystal, in r²SCAN."], "structure": {"cell": {"a": 4.163}, "sites": [["Ni", "4a", 0, 0, 0], ["O", "4b", 0.5, 0.5, 0.5]], "relaxed_in": "r²SCAN", "starting_structure": "a measured one from the Crystallography Open Database"}, "values": {"bulk_modulus_in_GPa": 218, "shear_modulus_in_GPa": 101, "Young's_modulus_in_GPa": 262}, "notes_on_the_results": {"notes": ["Elastic constants in GPa (atoms relaxed under strains of about 1%, averaged over magnetic domains): C₁₁ = 402, C₁₂ = 126, C₄₄ = 81.6.", "A polycrystal, by Hill's mean: bulk modulus 218 GPa, shear modulus 101 GPa, Young's modulus 262 GPa, Poisson's ratio 0.30."]}, "run_times": {"this_calculation": ["Our DFT code, r²SCAN relaxation in a fixed cell for the elastic constants, 5 runs (4 atoms, 500 k-points, spin-polarised, 1 step): 24 to 38 s each on 4 vCPUs (Intel Xeon), summing to 2.8 min."]}}